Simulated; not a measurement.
{"series": "A surface atom takes its neighbour's end group and leaves with two (the surface: bare Si₀.₅Ge₀.₅(100), with buckled dimers (p(2×2)); the earlier steps: 1 × X₂; the group that moves: X; the atom: Si)", "what_changes": "the halogen X", "about": "These values are gathered from the members' own records, and the series may have further members that aren't given here. A pair of members is compared in the methods that have both. The methods disagree on it if two put it in opposite orders, each by more than any stated margin, and it's otherwise too close to tell if one is within that margin. Signs are counted likewise. A percentage is null where the mean size is within the margin. Agreement between methods doesn't show that they're right.", "quantities": [{"quantity": "the largest rise on the whole way from the reactants to the products, any desorption included, in eV", "methods_and_checks": ["Plane-wave PAW DFT on slabs in VASP 6.6.1, with no zero-point terms. A learned potential proposed the structures, r²SCAN+rVV10 converged them, and any other method is a single point on those. Against seven measured activation energies of eliminations from silanes, halodisilanes and germanes in the gas, r²SCAN+rVV10 with zero-point terms was off by 0.18 eV on average (8%), and missed our mark on the changes between like reactions (0.28 eV off, or about 100% of their mean size). On those molecules ωB97M-V (7%) and CCSD(T) (5%) met our marks. Taking SiF₂, SiCl₂, GeCl₂ or GeBr₂ out of a whole dimer on a perfect (100) terrace needed about twice the energy that their measured desorption temperatures imply (2.1 eV or 93% more, for an assumed prefactor of 10¹⁴ per second), which missed our mark, so a real face probably loses them by another route. These checks, and any counts of repeated searches, are from calculations in our DFT code, another code. The quickest 26 of 28 steps that were searched afresh in both codes had the same sort of outcome, though in one a search found only a part of the path. Their r²SCAN+rVV10 barriers and other energies differed by a mean 0.018 eV (under 2%), and by at most 0.05 eV but for two reaction energies (0.13 and 0.28 eV), whose searches probably found different products. The other 2 weren't compared. RPBE has no dispersion term, so can put a state that dispersion binds, as it does a large adsorbed molecule, far too high. The methods' agreement is therefore also counted without it."], "members": [{"member": "F", "note": "Its own record lists a doubt.", "r²SCAN+rVV10": 3.33, "HSE06-D3(BJ)": 3.39, "rev-vdW-DF2": 2.62, "RPBE": 2.35}, {"member": "Cl", "note": "Its own record lists a doubt.", "r²SCAN+rVV10": 4.42, "HSE06-D3(BJ)": 4.62, "rev-vdW-DF2": 3.68, "RPBE": 2.99}], "agreement": {"margin": 0.03, "all methods but RPBE": {"on_each_member's_sign": {"agree": 2, "disagree": 0}, "on_each_pair's_order": {"agree": 1, "disagree": 0}}, "all methods": {"on_each_member's_sign": {"agree": 2, "disagree": 0}, "on_each_pair's_order": {"agree": 1, "disagree": 0}}, "HSE06-D3(BJ) against r²SCAN+rVV10": {"on_each_member's_sign": {"agree": 2, "disagree": 0}, "on_each_pair's_order": {"agree": 1, "disagree": 0}, "mean_difference": 0.13, "mean_absolute_difference_as_percent_of_the_mean_size": 3.4, "mean_absolute_difference_in_changes_between_members_as_percent_of_their_mean_size": 12.8}, "rev-vdW-DF2 against r²SCAN+rVV10": {"on_each_member's_sign": {"agree": 2, "disagree": 0}, "on_each_pair's_order": {"agree": 1, "disagree": 0}, "mean_difference": -0.725, "mean_absolute_difference_as_percent_of_the_mean_size": 18.7, "mean_absolute_difference_in_changes_between_members_as_percent_of_their_mean_size": 2.8}, "RPBE against r²SCAN+rVV10": {"on_each_member's_sign": {"agree": 2, "disagree": 0}, "on_each_pair's_order": {"agree": 1, "disagree": 0}, "mean_difference": -1.2, "mean_absolute_difference_as_percent_of_the_mean_size": 31.1, "mean_absolute_difference_in_changes_between_members_as_percent_of_their_mean_size": 41.3}}}, {"quantity": "the reaction energy, in eV", "methods_and_checks": ["Plane-wave PAW DFT on slabs in VASP 6.6.1, with no zero-point terms. A learned potential proposed the structures, r²SCAN+rVV10 converged them, and any other method is a single point on those. Against seven measured activation energies of eliminations from silanes, halodisilanes and germanes in the gas, r²SCAN+rVV10 with zero-point terms was off by 0.18 eV on average (8%), and missed our mark on the changes between like reactions (0.28 eV off, or about 100% of their mean size). On those molecules ωB97M-V (7%) and CCSD(T) (5%) met our marks. Taking SiF₂, SiCl₂, GeCl₂ or GeBr₂ out of a whole dimer on a perfect (100) terrace needed about twice the energy that their measured desorption temperatures imply (2.1 eV or 93% more, for an assumed prefactor of 10¹⁴ per second), which missed our mark, so a real face probably loses them by another route. These checks, and any counts of repeated searches, are from calculations in our DFT code, another code. The quickest 26 of 28 steps that were searched afresh in both codes had the same sort of outcome, though in one a search found only a part of the path. Their r²SCAN+rVV10 barriers and other energies differed by a mean 0.018 eV (under 2%), and by at most 0.05 eV but for two reaction energies (0.13 and 0.28 eV), whose searches probably found different products. The other 2 weren't compared. RPBE has no dispersion term, so can put a state that dispersion binds, as it does a large adsorbed molecule, far too high. The methods' agreement is therefore also counted without it."], "members": [{"member": "F", "note": "Its own record lists a doubt.", "r²SCAN+rVV10": 3.33, "HSE06-D3(BJ)": 3.39, "rev-vdW-DF2": 2.6, "RPBE": 2.16}, {"member": "Cl", "note": "Its own record lists a doubt.", "r²SCAN+rVV10": 4.42, "HSE06-D3(BJ)": 4.62, "rev-vdW-DF2": 3.68, "RPBE": 2.99}], "agreement": {"margin": 0.03, "all methods but RPBE": {"on_each_member's_sign": {"agree": 2, "disagree": 0}, "on_each_pair's_order": {"agree": 1, "disagree": 0}}, "all methods": {"on_each_member's_sign": {"agree": 2, "disagree": 0}, "on_each_pair's_order": {"agree": 1, "disagree": 0}}, "HSE06-D3(BJ) against r²SCAN+rVV10": {"on_each_member's_sign": {"agree": 2, "disagree": 0}, "on_each_pair's_order": {"agree": 1, "disagree": 0}, "mean_difference": 0.13, "mean_absolute_difference_as_percent_of_the_mean_size": 3.4, "mean_absolute_difference_in_changes_between_members_as_percent_of_their_mean_size": 12.8}, "rev-vdW-DF2 against r²SCAN+rVV10": {"on_each_member's_sign": {"agree": 2, "disagree": 0}, "on_each_pair's_order": {"agree": 1, "disagree": 0}, "mean_difference": -0.735, "mean_absolute_difference_as_percent_of_the_mean_size": 19.0, "mean_absolute_difference_in_changes_between_members_as_percent_of_their_mean_size": 0.9}, "RPBE against r²SCAN+rVV10": {"on_each_member's_sign": {"agree": 2, "disagree": 0}, "on_each_pair's_order": {"agree": 1, "disagree": 0}, "mean_difference": -1.3, "mean_absolute_difference_as_percent_of_the_mean_size": 33.5, "mean_absolute_difference_in_changes_between_members_as_percent_of_their_mean_size": 23.9}}}]}